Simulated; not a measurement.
{"material": "amorphous TiO₂ on monolayer MoTe₂", "family": "amorphous insulators on monolayer channels", "design": {"channel": "MoTe2", "host": "Ti", "guest": null, "share": 0.4, "nitrogen": 0}, "what": "one periodic stack of amorphous TiO₂ and monolayer MoTe₂, with two interfaces", "formula": "Mo12Ti47H8O98Te24", "method": "A stack is periodic, with one perfect trigonal prismatic sheet of 12 formula units between the two faces of a film of the insulator. The film was melted and quenched alone by the learned potential PET-MAD, with every mass set to 25 u, and four hydrogens on each face, which extra anions balance (two H₂O in an oxide). Restraints kept it within 21 Å, the anions apart, and each hydrogen on an anion near its face. That potential, with D3's dispersion, laid the sheet on the film and set the stack's height. Then r²SCAN+rVV10 relaxed its atoms for up to about eight steps at Γ, and r²SCAN at one other k-point lined up the sheet and the film's middle by the potentials at their atoms. The insulator's edges are medians over 6 cells of the glass alone, which PET-MAD quenched and r²SCAN relaxed. They are from PBE0 with 1/ε∞ of exact exchange, in one snapshot of PET-MAD's zero-point and 300 K vibrations. The sheet is cut from the 2H crystal, as r²SCAN+rVV10 relaxes that. Its edges are the free sheet's in HSE06, each moved as spin–orbit coupling moves r²SCAN's. The code is our DFT code, but for the crystal, the spin–orbit shifts and the glass's ε∞, which are VASP's.", "check_against_measurements": {"summary": "This method failed its check, against 20 barriers for holes by photoemission on MoS₂ and WS₂ of one or more layers. A change of insulator was 1.31 eV off (root mean square), where 0.5 was allowed and predicting no change gives 1.28. The values were 1.0 eV off, and the worst, one each of TiO₂ and ZnO, 2.5 eV. Three changes of channel on silica were 0.95 eV off, against 0.57. Six conduction edges by internal photoemission were from 0.4 eV too low to 1.4 eV too high. These figures are from before hydrogen was tethered to the anions in the melt. The channel's gap, which the barrier for electrons subtracts, is unchecked, as are the density, the permittivity and the bonds.", "properties": {}}, "caveats": ["The barriers rest on the dipoles of the film's faces, which the potential and the assumed amount of hydrogen set, and the standard errors leave that out. The potential feels no long-range field, and nothing keeps a film unpolarised. So a stack's barriers are for the film's middle, between faces whose own can differ by 2 eV. An insulator that is grown on a sheet may meet it quite differently, and its screening of the sheet's gap isn't included.", "A stack has a gap if r²SCAN gives it over 0.3 eV at its one k-point. The others are averaged in, and the mean is unsound if they are the majority.", "By our own rule, a cell is partly crystallised if its cations' strongest Bragg peak is over half a perfect crystal's. Glassy ones have 0.15 to 0.4 of it, and some lie between.", "The hybrid's gaps of these glasses can miss those of real films by about 2 eV either way. Silica's is 9.9 eV against a measured 8.9 (Afanas'ev and Stesmans, 2000).", "The quick quench leaves defects in some films, such as molecules of water, or silicon with under four anions."], "this_stack": {"electron_barrier_ev": -0.192, "hole_barrier_ev": 3.48, "r2scan_gap_at_one_k_point_ev": 0.47}, "mean_of_all_stacks": {"electron_barrier_ev": -0.216, "hole_barrier_ev": 3.503, "percent_with_a_gap": 81.25}, "partly_crystallised": false, "strongest_bragg_peak_of_the_cations": 0.175, "closest_pair_across_without_hydrogen": {"atoms": "Te–O", "angstrom": 2.93}, "hydrogens_on_no_anion": 0, "quench_ps": 14.7, "structure_from_learned_potential": {"lattice_angstrom": [[12.271, 0.0, 0.0], [-6.135, 10.627, 0.0], [0.0, 0.0, 22.871]], "sites_fractional": [["Mo", 0.1948, 0.6868, 0.075], ["Te", 0.863, 0.3542, 0.9961], ["Te", 0.8618, 0.354, 0.1534], ["Mo", 0.3621, 0.0198, 0.0752], ["Te", 0.0289, 0.6872, 0.9958], ["Te", 0.029, 0.6879, 0.1535], ["Mo", 0.1942, 0.186, 0.0766], ["Te", 0.8663, 0.8564, 0.9938], ["Te", 0.8641, 0.8543, 0.1524], ["Mo", 0.3605, 0.5203, 0.0753], ["Te", 0.0301, 0.1872, 0.9966], ["Te", 0.027, 0.1864, 0.1545], ["Mo", 0.5309, 0.8571, 0.074], ["Te", 0.194, 0.5203, 0.9968], ["Te", 0.1944, 0.5202, 0.1537], ["Mo", 0.5293, 0.3544, 0.0755], ["Te", 0.1963, 0.0216, 0.9966], ["Te", 0.1955, 0.0191, 0.1541], ["Mo", 0.7031, 0.6884, 0.0722], ["Te", 0.3594, 0.3527, 0.9997], ["Te", 0.3624, 0.3546, 0.1545], ["Mo", 0.8626, 0.0203, 0.0744], ["Te", 0.5315, 0.6887, 0.9971], ["Te", 0.5368, 0.6894, 0.1477], ["Mo", 0.6955, 0.1876, 0.0747], ["Te", 0.3613, 0.8528, 0.996], ["Te", 0.3635, 0.8526, 0.1532], ["Mo", 0.8625, 0.5208, 0.0745], ["Te", 0.5273, 0.1869, 0.9964], ["Te", 0.5286, 0.1869, 0.1538], ["Mo", 0.0299, 0.8546, 0.0743], ["Te", 0.6957, 0.5181, 0.9946], ["Te", 0.6971, 0.5217, 0.1533], ["Mo", 0.0283, 0.3533, 0.0752], ["Te", 0.6966, 0.0217, 0.9957], ["Te", 0.6958, 0.0211, 0.1535], ["O", 0.0078, 0.9755, 0.7127], ["Ti", 0.5395, 0.1851, 0.3638], ["O", 0.3472, 0.0236, 0.6996], ["O", 0.1513, 0.5522, 0.5096], ["Ti", 0.2881, 0.8643, 0.3426], ["O", 0.7165, 0.427, 0.4129], ["O", 0.9134, 0.0951, 0.4489], ["O", 0.1335, 0.8294, 0.3753], ["Ti", 0.7911, 0.9246, 0.5872], ["O", 0.3255, 0.7596, 0.6768], ["O", 0.6263, 0.589, 0.4396], ["O", 0.2481, 0.6366, 0.844], ["O", 0.9609, 0.8564, 0.3014], ["O", 0.4016, 0.8009, 0.3537], ["O", 0.8999, 0.7414, 0.7322], ["O", 0.6204, 0.5853, 0.8388], ["Ti", 0.6531, 0.1186, 0.464], ["Ti", 0.1041, 0.1763, 0.4365], ["O", 0.8234, 0.2928, 0.7563], ["Ti", 0.1709, 0.5957, 0.6594], ["O", 0.6731, 0.2871, 0.849], ["Ti", 0.6803, 0.0688, 0.3273], ["O", 0.6329, 0.989, 0.4107], ["O", 0.0443, 0.9966, 0.4304], ["Ti", 0.455, 0.8013, 0.62], ["Ti", 0.8049, 0.7618, 0.3312], ["O", 0.2377, 0.5644, 0.4022], ["O", 0.7632, 0.0929, 0.5292], ["O", 0.3784, 0.7335, 0.5563], ["O", 0.3338, 0.5114, 0.5028], ["O", 0.4354, 0.2375, 0.6519], ["O", 0.2701, 0.3234, 0.5811], ["Ti", 0.7555, 0.1352, 0.7256], ["O", 0.6209, 0.9488, 0.7315], ["O", 0.5945, 0.1449, 0.7364], ["Ti", 0.5164, 0.5906, 0.4938], ["O", 0.3102, 0.8077, 0.4586], ["O", 0.7669, 0.5672, 0.5232], ["Ti", 0.6456, 0.0726, 0.5863], ["Ti", 0.0954, 0.4135, 0.3728], ["O", 0.3909, 0.6297, 0.2511], ["O", 0.7825, 0.8143, 0.6417], ["O", 0.9272, 0.0668, 0.6166], ["Ti", 0.4817, 0.9827, 0.7225], ["Ti", 0.3853, 0.1893, 0.732], ["O", 0.5953, 0.1903, 0.5891], ["Ti", 0.9387, 0.8209, 0.6588], ["O", 0.8683, 0.654, 0.63], ["Ti", 0.4235, 0.2629, 0.4687], ["O", 0.4801, 0.4094, 0.5113], ["Ti", 0.6077, 0.4378, 0.3445], ["O", 0.5205, 0.7209, 0.6685], ["Ti", 0.2735, 0.3985, 0.7132], ["Ti", 0.6154, 0.7861, 0.7418], ["O", 0.2468, 0.5404, 0.7271], ["O", 0.9478, 0.4169, 0.3489], ["O", 0.1171, 0.8378, 0.6691], ["O", 0.6376, 0.9126, 0.6019], ["O", 0.3714, 0.5389, 0.8958], ["O", 0.4111, 0.4588, 0.6607], ["Ti", 0.2066, 0.8561, 0.7357], ["O", 0.7616, 0.6014, 0.3453], ["O", 0.4774, 0.7189, 0.7856], ["O", 0.7012, 0.7384, 0.271], ["O", 0.1761, 0.4679, 0.3024], ["Ti", 0.4244, 0.3417, 0.591], ["O", 0.4912, 0.7199, 0.4562], ["O", 0.5698, 0.6462, 0.566], ["Ti", 0.5607, 0.822, 0.3776], ["O", 0.8036, 0.52, 0.777], ["O", 0.7865, 0.2756, 0.4836], ["Ti", 0.7674, 0.5124, 0.5982], ["O", 0.8004, 0.8715, 0.5144], ["O", 0.4514, 0.3478, 0.8787], ["O", 0.935, 0.5499, 0.4525], ["O", 0.1351, 0.6803, 0.7474], ["O", 0.7456, 0.844, 0.3856], ["O", 0.5516, 0.0876, 0.3017], ["Ti", 0.1975, 0.4092, 0.5504], ["O", 0.6191, 0.3206, 0.3074], ["O", 0.0267, 0.8938, 0.5882], ["O", 0.8964, 0.7696, 0.431], ["Ti", 0.3108, 0.688, 0.7719], ["O", 0.3951, 0.1922, 0.5486], ["O", 0.2356, 0.9863, 0.4722], ["O", 0.2, 0.6941, 0.3008], ["O", 0.475, 0.2998, 0.3882], ["O", 0.6367, 0.634, 0.7216], ["Ti", 0.8544, 0.3922, 0.4153], ["Ti", 0.7215, 0.3596, 0.7433], ["O", 0.0198, 0.5997, 0.8559], ["O", 0.0097, 0.461, 0.6754], ["Ti", 0.8931, 0.3588, 0.6282], ["O", 0.8873, 0.7339, 0.8367], ["O", 0.3528, 0.4357, 0.784], ["O", 0.7568, 0.3915, 0.6657], ["O", 0.1113, 0.2708, 0.3764], ["Ti", 0.8649, 0.9218, 0.4436], ["O", 0.3095, 0.9487, 0.2753], ["O", 0.6274, 0.9053, 0.3088], ["Ti", 0.4288, 0.1024, 0.6095], ["O", 0.8791, 0.0993, 0.7389], ["Ti", 0.4492, 0.4855, 0.847], ["O", 0.4842, 0.6488, 0.3493], ["O", 0.8897, 0.4658, 0.5704], ["O", 0.1159, 0.6688, 0.5998], ["Ti", 0.3189, 0.6634, 0.4755], ["Ti", 0.9874, 0.6617, 0.7986], ["O", 0.9848, 0.3202, 0.573], ["O", 0.5281, 0.0043, 0.517], ["O", 0.4938, 0.9796, 0.6379], ["O", 0.3039, 0.9522, 0.5733], ["O", 0.0272, 0.0205, 0.8378], ["O", 0.7673, 0.829, 0.7831], ["O", 0.3635, 0.8723, 0.7754], ["O", 0.8297, 0.169, 0.2912], ["O", 0.2201, 0.5086, 0.6155], ["O", 0.5202, 0.4767, 0.289], ["Ti", 0.3745, 0.9741, 0.4718], ["Ti", 0.5137, 0.2658, 0.8387], ["Ti", 0.308, 0.6224, 0.3199], ["Ti", 0.9251, 0.2337, 0.5015], ["O", 0.1119, 0.2836, 0.6914], ["O", 0.521, 0.1649, 0.4554], ["Ti", 0.7787, 0.5895, 0.4462], ["O", 0.1063, 0.8593, 0.7909], ["O", 0.269, 0.22, 0.4507], ["O", 0.7768, 0.1753, 0.647], ["O", 0.6006, 0.4714, 0.6161], ["O", 0.9886, 0.3581, 0.4443], ["O", 0.2704, 0.2287, 0.73], ["O", 0.0715, 0.7571, 0.5093], ["Ti", 0.9994, 0.1162, 0.6885], ["Ti", 0.531, 0.6252, 0.2771], ["O", 0.6994, 0.2069, 0.3841], ["O", 0.3849, 0.1283, 0.8102], ["Ti", 0.1388, 0.8378, 0.5861], ["Ti", 0.5667, 0.5983, 0.6459], ["O", 0.3918, 0.0091, 0.3868], ["Ti", 0.9478, 0.8866, 0.7891], ["Ti", 0.0302, 0.5882, 0.5236], ["O", 0.098, 0.2635, 0.5019], ["Ti", 0.0817, 0.8619, 0.4427], ["O", 0.5481, 0.3326, 0.7625], ["Ti", 0.7446, 0.6438, 0.7855], ["H", 0.111, 0.6352, 0.2989], ["H", 0.3998, 0.0095, 0.2711], ["H", 0.8708, 0.2589, 0.2994], ["H", 0.0347, 0.8597, 0.3188], ["H", 0.1595, 0.6158, 0.8529], ["H", 0.7481, 0.348, 0.8692], ["H", 0.3211, 0.5747, 0.8796], ["H", 0.1172, 0.0708, 0.8419]]}, "structure_after_r2scan": {"lattice_angstrom": [[12.271, 0.0, 0.0], [-6.135, 10.627, 0.0], [0.0, 0.0, 22.871]], "sites_fractional": [["Mo", 0.2009, 0.7007, 0.0719], ["Te", 0.8647, 0.3674, 0.9915], ["Te", 0.863, 0.3665, 0.1512], ["Mo", 0.359, 0.0296, 0.0714], ["Te", 0.0311, 0.7021, 0.9949], ["Te", 0.0304, 0.7012, 0.1486], ["Mo", 0.199, 0.1987, 0.0738], ["Te", 0.8669, 0.8691, 0.9906], ["Te", 0.8671, 0.8693, 0.1513], ["Mo", 0.3582, 0.5308, 0.0734], ["Te", 0.0307, 0.1995, 0.9952], ["Te", 0.0277, 0.199, 0.1498], ["Mo", 0.5329, 0.8752, 0.072], ["Te", 0.1962, 0.5336, 0.9933], ["Te", 0.1932, 0.5326, 0.1516], ["Mo", 0.5312, 0.373, 0.0721], ["Te", 0.1977, 0.036, 0.9921], ["Te", 0.1976, 0.0331, 0.1524], ["Mo", 0.71, 0.7018, 0.0707], ["Te", 0.3598, 0.3672, 0.9966], ["Te", 0.3636, 0.3681, 0.1527], ["Mo", 0.8584, 0.0288, 0.0714], ["Te", 0.5344, 0.7031, 0.9971], ["Te", 0.5392, 0.7019, 0.1446], ["Mo", 0.7012, 0.2009, 0.0708], ["Te", 0.364, 0.8667, 0.992], ["Te", 0.3645, 0.8668, 0.151], ["Mo", 0.8602, 0.5292, 0.0713], ["Te", 0.529, 0.2019, 0.9942], ["Te", 0.5303, 0.2007, 0.1481], ["Mo", 0.0321, 0.8735, 0.0716], ["Te", 0.6982, 0.5327, 0.991], ["Te", 0.7, 0.5341, 0.1515], ["Mo", 0.0289, 0.3695, 0.0718], ["Te", 0.6971, 0.0341, 0.9913], ["Te", 0.698, 0.0362, 0.1515], ["O", 0.01, 0.9724, 0.7103], ["Ti", 0.5408, 0.1855, 0.3642], ["O", 0.3503, 0.0224, 0.7016], ["O", 0.1506, 0.5491, 0.5102], ["Ti", 0.2862, 0.863, 0.3416], ["O", 0.7161, 0.4231, 0.414], ["O", 0.9126, 0.0893, 0.4505], ["O", 0.1326, 0.8253, 0.3768], ["Ti", 0.7905, 0.9264, 0.5868], ["O", 0.3201, 0.7564, 0.6746], ["O", 0.622, 0.5793, 0.4398], ["O", 0.2506, 0.6326, 0.8438], ["O", 0.9576, 0.858, 0.3058], ["O", 0.4012, 0.8007, 0.353], ["O", 0.9079, 0.7404, 0.7314], ["O", 0.6266, 0.5858, 0.8388], ["Ti", 0.6529, 0.1136, 0.4641], ["Ti", 0.1029, 0.1714, 0.4374], ["O", 0.8298, 0.29, 0.7554], ["Ti", 0.171, 0.5914, 0.6613], ["O", 0.6858, 0.2936, 0.8424], ["Ti", 0.6818, 0.0682, 0.3282], ["O", 0.632, 0.9859, 0.4111], ["O", 0.0437, 0.9914, 0.432], ["Ti", 0.4524, 0.797, 0.621], ["Ti", 0.7979, 0.7581, 0.3291], ["O", 0.2389, 0.5622, 0.4032], ["O", 0.7634, 0.0883, 0.5316], ["O", 0.3807, 0.7317, 0.5559], ["O", 0.3327, 0.5072, 0.5047], ["O", 0.4244, 0.2311, 0.6543], ["O", 0.2653, 0.316, 0.5822], ["Ti", 0.7588, 0.1315, 0.7266], ["O", 0.6219, 0.9462, 0.7317], ["O", 0.5993, 0.1445, 0.7385], ["Ti", 0.5149, 0.585, 0.4943], ["O", 0.3133, 0.8054, 0.4596], ["O", 0.7581, 0.554, 0.5249], ["Ti", 0.6426, 0.0691, 0.587], ["Ti", 0.0969, 0.4119, 0.3738], ["O", 0.3823, 0.6226, 0.25], ["O", 0.7856, 0.8191, 0.6425], ["O", 0.9314, 0.0681, 0.6138], ["Ti", 0.4849, 0.9826, 0.7246], ["Ti", 0.3876, 0.1898, 0.7368], ["O", 0.5931, 0.1871, 0.595], ["Ti", 0.9372, 0.817, 0.6567], ["O", 0.8604, 0.6478, 0.6304], ["Ti", 0.4225, 0.258, 0.4702], ["O", 0.4754, 0.4039, 0.5126], ["Ti", 0.6041, 0.4378, 0.3464], ["O", 0.5195, 0.7173, 0.6695], ["Ti", 0.2754, 0.3995, 0.715], ["Ti", 0.6172, 0.7844, 0.7416], ["O", 0.2462, 0.5374, 0.7273], ["O", 0.9485, 0.4152, 0.3506], ["O", 0.1194, 0.8369, 0.669], ["O", 0.6358, 0.9106, 0.6031], ["O", 0.3784, 0.5427, 0.8941], ["O", 0.4081, 0.4568, 0.6606], ["Ti", 0.2096, 0.853, 0.735], ["O", 0.7592, 0.6007, 0.3482], ["O", 0.4863, 0.7186, 0.7874], ["O", 0.6969, 0.7347, 0.2685], ["O", 0.1743, 0.4646, 0.3038], ["Ti", 0.4203, 0.3358, 0.5923], ["O", 0.4896, 0.712, 0.4552], ["O", 0.5699, 0.642, 0.5666], ["Ti", 0.5587, 0.8168, 0.3752], ["O", 0.8103, 0.5222, 0.7758], ["O", 0.7851, 0.2693, 0.4851], ["Ti", 0.7621, 0.5028, 0.6003], ["O", 0.7962, 0.8661, 0.5153], ["O", 0.4522, 0.3435, 0.8769], ["O", 0.931, 0.5446, 0.4546], ["O", 0.1305, 0.6766, 0.7472], ["O", 0.7448, 0.8381, 0.3869], ["O", 0.5511, 0.0852, 0.3044], ["Ti", 0.1955, 0.4043, 0.5518], ["O", 0.6182, 0.3199, 0.3099], ["O", 0.0238, 0.8844, 0.5868], ["O", 0.8962, 0.7642, 0.437], ["Ti", 0.3132, 0.6836, 0.7775], ["O", 0.3976, 0.1887, 0.5504], ["O", 0.2335, 0.9801, 0.4753], ["O", 0.2008, 0.6939, 0.3008], ["O", 0.4742, 0.2996, 0.3902], ["O", 0.64, 0.6315, 0.7205], ["Ti", 0.8535, 0.3866, 0.4161], ["Ti", 0.7228, 0.3534, 0.7477], ["O", 0.0217, 0.5935, 0.854], ["O", 0.0091, 0.4562, 0.6767], ["Ti", 0.8911, 0.3534, 0.6305], ["O", 0.8935, 0.7322, 0.8349], ["O", 0.3657, 0.4462, 0.7829], ["O", 0.7548, 0.3856, 0.6686], ["O", 0.1117, 0.2676, 0.3781], ["Ti", 0.8648, 0.9149, 0.4447], ["O", 0.2999, 0.952, 0.2773], ["O", 0.6309, 0.9049, 0.309], ["Ti", 0.4254, 0.0983, 0.6133], ["O", 0.8815, 0.0935, 0.7374], ["Ti", 0.4544, 0.4855, 0.848], ["O", 0.4856, 0.6504, 0.3451], ["O", 0.8862, 0.4594, 0.5725], ["O", 0.111, 0.6623, 0.6011], ["Ti", 0.3192, 0.6593, 0.4756], ["Ti", 0.9864, 0.6622, 0.7947], ["O", 0.9848, 0.3173, 0.574], ["O", 0.5285, 0.0052, 0.5186], ["O", 0.4937, 0.9761, 0.6403], ["O", 0.3042, 0.9482, 0.5768], ["O", 0.0317, 0.0188, 0.8351], ["O", 0.7721, 0.8259, 0.7819], ["O", 0.3641, 0.8671, 0.7754], ["O", 0.8339, 0.1694, 0.2958], ["O", 0.2195, 0.5066, 0.6158], ["O", 0.5172, 0.474, 0.2907], ["Ti", 0.374, 0.9716, 0.471], ["Ti", 0.5162, 0.2573, 0.8443], ["Ti", 0.3078, 0.6209, 0.3188], ["Ti", 0.9246, 0.2286, 0.503], ["O", 0.1163, 0.2794, 0.6904], ["O", 0.5215, 0.1626, 0.4557], ["Ti", 0.7775, 0.5828, 0.4482], ["O", 0.1092, 0.8573, 0.7899], ["O", 0.2669, 0.2129, 0.4527], ["O", 0.7765, 0.1699, 0.648], ["O", 0.5949, 0.4627, 0.6176], ["O", 0.9873, 0.3549, 0.4459], ["O", 0.2739, 0.2304, 0.7384], ["O", 0.0736, 0.7506, 0.5098], ["Ti", 0.0021, 0.1136, 0.6863], ["Ti", 0.5268, 0.6191, 0.27], ["O", 0.7006, 0.2063, 0.3855], ["O", 0.3892, 0.1218, 0.8127], ["Ti", 0.1397, 0.831, 0.5864], ["Ti", 0.5651, 0.594, 0.6461], ["O", 0.3892, 0.0065, 0.3881], ["Ti", 0.9521, 0.887, 0.7869], ["Ti", 0.0276, 0.5813, 0.525], ["O", 0.0973, 0.2608, 0.5021], ["Ti", 0.0799, 0.8561, 0.4442], ["O", 0.5495, 0.3277, 0.7661], ["Ti", 0.7463, 0.643, 0.7853], ["H", 0.1132, 0.6393, 0.2917], ["H", 0.3867, 0.0095, 0.2657], ["H", 0.8736, 0.2606, 0.2979], ["H", 0.0302, 0.8538, 0.3198], ["H", 0.1056, 0.5986, 0.8568], ["H", 0.7561, 0.3376, 0.8687], ["H", 0.3253, 0.5768, 0.8787], ["H", 0.1163, 0.0709, 0.8493]]}, "definitions": "The barrier for holes is the channel's valence edge less the insulator's, and that for electrons is the insulator's conduction edge less the channel's. By our own rule, the glass's valence edge passes over one filled level for every 20 anions, which in oxides usually puts it 0.2 to 0.7 eV under the highest, and with nitrogen can put it further. Its conduction edge passes over up to as many empty levels that are spread over fewer than ten atoms.", "run_times": ["r²SCAN and HSE06 on the channel in our DFT code, 2 runs (3 to 12 atoms): 17 to 235 s each on 16 vCPUs (AMD EPYC, Intel Xeon).", "melt, quench and vibrations of the glass with PET-MAD, 6 runs (105 atoms): 1,273 to 3,228 s each on 4 vCPUs (AMD EPYC, Intel Xeon).", "r²SCAN relaxation of the glass in our DFT code, 6 runs (105 atoms): 143 to 1,404 s each on 16 vCPUs (AMD EPYC, Intel Xeon).", "levels of the glass in our DFT code, once with HSE06 and twice with dielectric-dependent PBE0, 6 runs (105 atoms): 282 to 732 s each on 16 vCPUs (AMD EPYC).", "melt and quench of the film with PET-MAD, 16 runs (153 atoms): 1,891 to 3,538 s each on 4 vCPUs (AMD EPYC).", "relaxation of the sheet on the film with PET-MAD and D3, 16 runs (189 atoms): 398 to 730 s each on 4 vCPUs (AMD EPYC, Intel Xeon).", "r²SCAN+rVV10 relaxation of the stack in our DFT code, 16 runs (189 atoms): 118 to 312 s each on 16 vCPUs (AMD EPYC, Intel Xeon)."]}